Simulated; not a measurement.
{"formula": "Lu2TiO5", "space_group": "Pnma", "property": "surface energy and band edges", "of": {"face": "(1 0 1)", "termination": "O, with Ti at 0.54 Å, Lu at 0.94 Å, O at 1.07 Å, 2 O at 1.29 Å, O at 1.49 Å, O at 2.18 Å, Ti at 2.30 Å, Lu at 2.47 Å, LuO at 2.76 Å and O at 3.07 Å beneath it as cut"}, "method": {"name": "r²SCAN on a slab, with HSE06 for the band edges that are marked so", "program": "dft", "known_error": "In our tests on ten faces, ionisation energies were on average 0.4 eV off in HSE06 and 0.8 in r²SCAN, and up to 1.1 and 1.7 too low (MgO), and seven faces' affinities 0.3 and 0.4 eV off on average, and up to 0.9 and 1.2; the surface energy is untested."}, "notes": ["The band edges are the crystal's own, and leave out the face's states in the gap.", "The cut isn't flat, but goes round some atoms.", "The cut breaks 7.3 Lu–O (2.26 Å) and 3.7 Ti–O (1.77 Å) bonds per nm², for the two new faces together.", "The slab is bare and stoichiometric. A learned potential (PET-OMat) chose its cut and starting positions, from which r²SCAN relaxed it, with its middle held. A reconstruction may have been missed.", "The remaining notes are on the crystal's structure and ground state.", "In a wide-gap oxide of Ti, V, Nb, Ta, Mo or W, the gap in r²SCAN is typically 0 to 15% below the measured edge of absorption, by our tests."], "caution": "Some of these results are doubtful; see the notes after them.", "structure": {"cell": {"a": 10.167, "b": 3.612, "c": 11.136}, "sites": [["Lu", "4c", 0.1203, 0.25, 0.2249], ["Lu", "4c", 0.1354, 0.25, 0.556], ["Ti", "4c", 0.1692, 0.25, 0.883], ["O", "4c", 0.2246, 0.25, 0.0458], ["O", "4c", 0.2504, 0.25, 0.7295], ["O", "4c", 0.2635, 0.25, 0.3856], ["O", "4c", 0.4947, 0.25, 0.106], ["O", "4c", 0.4991, 0.25, 0.6523]], "relaxed_in": "r²SCAN", "starting_structure": "a calculated one from the Materials Project", "slab": {"atoms": 96, "thickness_A": 22.5, "surface_cell": {"a": 3.61, "b": 15.08, "gamma": 90.0}}}, "values": {"surface_energy_J_per_m2": 1.09, "ionisation_energy_eV": 6.54, "electron_affinity_eV": 2.88, "ionisation_energy_hse06_eV": 7.34, "electron_affinity_hse06_eV": 2.24, "gap_at_face_eV": 2.86, "filled_surface_states_above_valence_top_eV": 0.8, "tensile_surface_stress_averaged_over_directions_N_per_m": 3.2, "outer_atoms_move_out_from_slab_middle_A": {"O": -0.4}}, "ground_state": {"method": "r²SCAN", "program": "dft", "energy_above_hull_meV_per_atom": 0, "magnetic_order": "none"}, "notes_on_the_results": {"notes": ["Relaxing moves O atoms by up to 1.5 Å, so the values are of a face that has rearranged, and may no longer end as it was cut.", "The gap at the face isn't converged with thickness: a thinner slab's is at most 2.49 eV.", "The remaining notes are on the crystal's structure and ground state.", "Only estimates put some other structures of this formula higher, so one may still be lower. They rest partly on a stored DFT result in the DFT code's r²SCAN+rVV10, shifted by a fit to the scale of the DFT code's r²SCAN, and partly on a structure that a learned potential relaxed, and DFT didn't."]}, "run_times": {"this_property": ["The learned potential PET-OMat, first guess at the structure, which DFT may not use (32 atoms): 13 s on 4 vCPUs (Intel Xeon).", "The learned potential PET-OMat, screening and relaxations of candidate slabs, 4 runs: from 2.6 min (at most 128 atoms, 1 face) to 17 min (at most 128 atoms, 15 faces) on 16 vCPUs, summing to 30 min.", "r²SCAN relaxation in a fixed cell, 8 runs (cell with vacuum): from 29 s (32 atoms, 10 k-points, 8 steps) to 5.7 min (192 atoms, 4 k-points, 6 steps) on 16 vCPUs (Intel Xeon), summing to 15 min.", "r²SCAN single point, 8 runs (cell with vacuum): from 24 s (64 atoms, 4 k-points) to 3.1 min (192 atoms, 4 k-points) on 16 vCPUs (Intel Xeon), summing to 9.2 min.", "r²SCAN single point, 7 runs (32 atoms): from 30 s (8 k-points, cell with vacuum) to 84 s (12 k-points, cell with vacuum) on 4 vCPUs (Intel Xeon), summing to 6.7 min.", "r²SCAN single point with band energies, 4 runs (cell with vacuum): from 75 s (64 atoms, 12 k-points, bands at 21 k-points) to 4.8 min (96 atoms, 12 k-points, bands at 21 k-points) on 16 vCPUs, summing to 11 min.", "r²SCAN single point with band energies, 2 runs (32 atoms, bands at 1 k-point): 21 s (12 k-points) and 43 s (24 k-points) on 4 vCPUs (Intel Xeon).", "HSE06 single point with band energies (32 atoms, 12 k-points, bands at 3 k-points): 55 s on 16 vCPUs (Intel Xeon).", "HSE06 single point, 4 runs (cell with vacuum): from 77 s (32 atoms, 8 k-points) to 7.0 min (128 atoms, 2 k-points) on 16 vCPUs (Intel Xeon), summing to 13 min.", "Together these used 21 vCPU-hours.", "These runs were for 4 cuts of its faces together."]}}